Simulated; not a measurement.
{"formula": "GeIrTe4", "space_group": "C2/m", "property": "electric field gradients and quadrupole couplings", "method": {"name": "r²SCAN+rVV10", "program": "dft", "known_error": "These runs use's own PAW data, which differ from the ground state's."}, "notes": ["The gradients are for atoms at rest. Vzz is the tensor's principal value of largest size. A coupling is the size of eQVzz/h, for the isotope's tabulated quadrupole moment Q (Stone, IAEA, INDC(NDS)-0833, 2021). A site's number counts its element's sites in the structure's order.", "Spin–orbit coupling is left out, which can move the gradients at and beside Ir and Te. In our tests it moved some heavy elements' by next to nothing, and Bi's in Bi₂Se₃ by over half."], "caution": "Some of these results are doubtful; see the notes after them.", "structure": {"cell": {"a": 13.037, "b": 4.036, "c": 6.915, "beta": 121.63}, "sites": [["Ge", "2a", 0, 0, 0], ["Ir", "2d", 0, 0.5, 0.5], ["Te", "4i", 0.1248, 0, 0.7772], ["Te", "4i", 0.3638, 0, 0.6803]], "relaxed_in": "r²SCAN+rVV10", "starting_structure": "a calculated one from the Alexandria database"}, "values": {"sites": {"Ge": {"Vzz_1e21_V_per_m2": -4.7, "asymmetry": 0.68, "isotope": "73Ge", "quadrupole_coupling_size_MHz": 22.3, "highest_NQR_line_MHz": 3.57}, "Ir": {"Vzz_1e21_V_per_m2": 7.69, "asymmetry": 0.62, "Vzz_axis": "at 33° to its shortest bond (to Te)", "isotope": "191Ir", "quadrupole_coupling_size_MHz": 152, "highest_NQR_line_MHz": 80.6}, "Te1": {"Vzz_1e21_V_per_m2": 12.4, "asymmetry": 0.15}, "Te2": {"Vzz_1e21_V_per_m2": 7.77, "asymmetry": 0.26}}}, "ground_state": {"method": "r²SCAN+rVV10", "program": "dft", "energy_above_hull_meV_per_atom": 50, "magnetic_order": "none"}, "notes_on_the_results": {"notes": ["By Löwdin's projections in the DFT code, Ir's d orbitals hold 8.10 electrons, and dxy + dx²−y² − (dxz + dyz)/2 − dz² is +0.03, with z along the axis of Vzz. These counts move charge from anions to cations, so they compare only between sites with like neighbours, and to about 0.03 electron. A positive imbalance makes Vzz more positive, but uneven p orbitals, which aren't counted, often outweigh it.", "The gradient at Ir is less sure than the known error says.", "At Ge, Te1 and Te2, a coarser mesh of k-points may change the gradient by up to a quarter, or by 0.04 × 10²¹ V/m² where it is small."]}, "run_times": {"this_property": ["r²SCAN+rVV10 single point with electric field gradients (6 atoms, 2,560 k-points): 33 s on 16 vCPUs (Intel Xeon).", "r²SCAN+rVV10 single point with electric field gradients on a coarser k-mesh as a check (6 atoms, 1,323 k-points): 68 s on 4 vCPUs (Intel Xeon).", "r²SCAN+rVV10 single point (6 atoms, 576 k-points): 14 s on 16 vCPUs (AMD EPYC).", "Together these used 17 vCPU-minutes."]}}